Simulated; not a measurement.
{"material": "amorphous Hf₈₀Sr₁₁Si₉ oxynitride with 17% N", "family": "amorphous high-κ oxides", "design": {"base": "Hf", "second": "Si", "second_percent": 9, "third": "Sr", "third_percent": 11, "fourth": null, "fourth_percent": 0, "nitrogen": 17}, "nominal_atomic_percent": {"Hf": 29.18, "N": 10.8, "O": 52.73, "Si": 3.28, "Sr": 4.01}, "method": "One cell of this glass, which learned potentials quenched from the melt and DFT then relaxed. One cell's values scatter about the glass's. Springs kept the hot anions from pairing. So fast a quench leaves more disorder than a real glass has, and the composition may really crystallise or unmix. VASP then calculated the cells in r²SCAN+rVV10 at one k-point, without spin. A cell counts as relaxed if no force is over 0.15 eV/Å. A learned potential proposes how the ions follow a strain or a field, and directions in which it slides are pinned. That can leave one cell's modulus a fifth too high. The moduli are Voigt's averages, an upper bound. Neighbours are counted within 1.32 times the cation's usual distance to its three nearest anions, and their means are over the cations. The mean bond length averages each kind of bond's median. The formation energy is from the elements' crystals and molecules, whose runs had their own cutoff and k-meshes, with no correction. The electrons' responses are plain r²SCAN's. The spectrum is of independent electrons on a finer mesh, with the empty bands raised by HSE06's shift. Tauc's line is fitted where α is 30,000 to 200,000 per cm, and no gap is given where it ends well below the cells' lowest transitions. The index is at 633 nm, from ε∞ in a finite field, with that spectrum's dispersion.", "check_against_measurements": {"summary": "Against measurements on dense films and bulk glasses of oxides and oxynitrides, this method's mean error, and its root-mean-square error in a change, were: density 1% low and 5% (45 cases); Young's modulus 18% low and 21% (29 cases); index 1% high and 3% (34 cases); dielectric constant κ 3% low and 37% (76 cases); Tauc gap 13% low and 23% (31 cases, and 1 with no value). Over amorphous materials of all sorts, they were 1% high and 2% for 50 bond lengths, and 1% high and 13% for 53 coordination numbers. No formation energy or thermal conductivity was compared.", "properties": {"density": {"bar": "met", "least_change_taken_as_resolved": "12%"}, "Young's modulus": {"bar": "missed, with an error in a change of 21% (23% among films), against a bar of 11% and 64% for predicting no change", "least_change_taken_as_resolved": "26%"}, "refractive index": {"bar": "missed, with an error in a change of 4.1% among films, against a bar of 3.5% and 19% for predicting no change", "least_change_taken_as_resolved": "7%"}, "dielectric constant κ": {"bar": "missed, with an error in a change of 37% (45% among films), against a bar of 15% and 90% for predicting no change", "least_change_taken_as_resolved": "57%"}, "Tauc gap": {"bar": "missed, with an error in a change of 23%, against a bar of 9% and 39% for predicting no change", "least_change_taken_as_resolved": "26%"}, "mean bond length": {"bar": "missed, with an error in a change of 2.7% among films, against a bar of 2% and 22% for predicting no change", "least_change_taken_as_resolved": "4%"}, "mean coordination number": {"bar": "missed, with an error in a change of 13% (15% among films), against a bar of 10% and 69% for predicting no change", "least_change_taken_as_resolved": "17%"}}}, "atoms_in_the_cell": {"Hf": 28, "N": 10, "O": 51, "Si": 3, "Sr": 4}, "density_g_per_cm3": 8.433, "youngs_modulus_gpa": 129.901, "mean_coordination": 6.057, "mean_bond_length_angstrom": 2.159, "formation_energy_ev_per_atom": -3.275, "static_dielectric_constant": 16.605, "refractive_index": 2.119, "tauc_gap_ev": 4.308, "bulk_modulus_gpa": 106.947, "shear_modulus_gpa": 50.056, "electronic_dielectric_constant": 4.321, "hse06_gap_between_levels_at_gamma_ev": 4.149, "failures": [], "structure_from_the_learned_potential": {"cubic_cell_side_angstrom": 10.824, "positions_angstrom": {"Hf": [[9.621, 9.127, 9.168], [8.595, 3.787, 9.235], [3.411, 6.809, 3.81], [1.343, 7.887, 6.578], [3.556, 10.529, 5.984], [9.296, 3.07, 5.892], [5.704, 8.651, 4.698], [7.942, 6.615, 10.586], [10.8, 1.47, 9.574], [0.356, 7.631, 1.183], [3.064, 5.117, 6.652], [2.356, 5.892, 9.847], [5.46, 4.097, 8.81], [0.138, 4.127, 0.708], [3.816, 8.302, 0.936], [10.383, 0.109, 1.564], [3.876, 4.248, 1.362], [7.623, 0.909, 8.251], [1.295, 1.986, 3.904], [5.751, 9.141, 8.698], [1.989, 9.694, 3.216], [1.966, 9.636, 9.243], [4.609, 0.878, 2.908], [8.476, 0.13, 4.465], [0.892, 5.005, 4.0], [6.023, 2.264, 5.86], [0.008, 0.019, 6.43], [6.441, 5.445, 5.756]], "N": [[7.809, 1.208, 6.088], [10.305, 1.424, 4.781], [3.6, 10.072, 1.872], [1.85, 3.513, 5.366], [0.415, 9.103, 7.964], [0.006, 9.135, 2.537], [5.123, 7.627, 2.627], [1.928, 6.38, 5.188], [6.991, 2.902, 8.036], [10.718, 10.273, 10.488]], "O": [[10.62, 3.543, 9.573], [8.577, 1.83, 9.833], [2.497, 3.493, 7.863], [8.601, 0.547, 2.421], [10.26, 6.998, 6.359], [4.073, 5.535, 8.488], [0.472, 5.977, 10.655], [1.864, 6.372, 7.87], [4.634, 6.352, 5.423], [0.724, 3.447, 2.649], [1.93, 1.003, 6.582], [6.924, 6.46, 4.104], [5.844, 2.236, 3.888], [9.956, 4.521, 4.762], [10.807, 6.086, 2.454], [5.565, 8.906, 6.691], [7.452, 9.229, 3.87], [5.935, 0.795, 1.445], [1.303, 9.585, 5.32], [1.945, 8.008, 10.574], [4.971, 3.392, 10.566], [5.754, 4.898, 2.174], [2.878, 5.086, 2.956], [7.664, 6.624, 6.704], [2.943, 9.196, 7.465], [7.003, 5.223, 9.375], [2.283, 7.757, 2.322], [4.636, 1.153, 6.737], [1.917, 0.8, 9.369], [10.624, 2.029, 0.706], [0.035, 2.364, 7.275], [5.298, 10.57, 4.568], [9.689, 0.312, 8.154], [9.259, 4.68, 7.452], [7.765, 9.56, 8.534], [7.584, 6.834, 1.725], [6.442, 7.944, 10.256], [2.181, 4.142, 0.141], [5.879, 0.253, 9.055], [9.332, 8.061, 0.213], [7.456, 3.831, 5.298], [8.818, 4.617, 0.326], [5.028, 4.086, 6.56], [3.809, 6.203, 0.373], [9.146, 6.98, 8.808], [3.552, 8.767, 4.603], [2.881, 0.651, 4.243], [1.249, 0.634, 2.416], [3.606, 2.411, 2.061], [9.486, 9.684, 5.526], [4.046, 9.304, 9.925]], "Si": [[1.629, 2.619, 6.821], [6.281, 6.384, 2.569], [9.156, 6.328, 7.312]], "Sr": [[7.106, 9.528, 1.425], [7.286, 2.732, 1.83], [4.105, 1.06, 10.571], [9.27, 7.544, 4.119]]}}, "structure_relaxed_by_dft": {"cubic_cell_side_angstrom": 10.795, "positions_angstrom": {"Hf": [[9.588, 9.097, 9.144], [8.575, 3.796, 9.212], [3.396, 6.789, 3.784], [1.361, 7.88, 6.548], [3.559, 10.486, 5.968], [9.274, 3.067, 5.876], [5.692, 8.609, 4.684], [7.904, 6.596, 10.568], [10.762, 1.481, 9.549], [0.368, 7.607, 1.172], [3.057, 5.111, 6.616], [2.342, 5.866, 9.803], [5.433, 4.075, 8.772], [0.136, 4.128, 0.731], [3.829, 8.271, 0.907], [10.364, 0.113, 1.564], [3.865, 4.238, 1.355], [7.586, 0.904, 8.237], [1.32, 1.977, 3.916], [5.707, 9.111, 8.69], [1.986, 9.661, 3.218], [1.937, 9.628, 9.231], [4.608, 0.86, 2.887], [8.454, 0.136, 4.448], [0.879, 4.989, 3.984], [6.014, 2.26, 5.824], [0.002, 0.021, 6.438], [6.425, 5.424, 5.762]], "N": [[7.806, 1.211, 6.081], [10.273, 1.429, 4.761], [3.579, 10.036, 1.859], [1.841, 3.52, 5.378], [0.406, 9.092, 7.928], [10.781, 9.107, 2.551], [5.115, 7.596, 2.63], [1.918, 6.363, 5.162], [6.99, 2.911, 8.001], [10.734, 10.234, 10.457]], "O": [[10.593, 3.55, 9.558], [8.56, 1.834, 9.808], [2.51, 3.49, 7.874], [8.567, 0.548, 2.399], [10.245, 6.996, 6.344], [4.075, 5.543, 8.463], [0.463, 5.967, 10.617], [1.87, 6.361, 7.833], [4.616, 6.317, 5.393], [0.735, 3.42, 2.654], [1.929, 1.008, 6.538], [6.906, 6.419, 4.105], [5.877, 2.211, 3.849], [9.908, 4.526, 4.741], [10.775, 6.045, 2.421], [5.515, 8.902, 6.68], [7.44, 9.192, 3.859], [5.922, 0.765, 1.403], [1.304, 9.581, 5.301], [1.944, 7.977, 10.527], [4.972, 3.376, 10.548], [5.745, 4.879, 2.152], [2.866, 5.061, 2.947], [7.653, 6.628, 6.678], [2.921, 9.166, 7.448], [6.966, 5.213, 9.348], [2.275, 7.738, 2.296], [4.632, 1.156, 6.719], [1.898, 0.829, 9.304], [10.584, 2.035, 0.718], [0.031, 2.339, 7.281], [5.296, 10.532, 4.552], [9.645, 0.294, 8.151], [9.253, 4.676, 7.429], [7.714, 9.525, 8.564], [7.591, 6.819, 1.739], [6.35, 7.911, 10.284], [2.167, 4.122, 0.148], [5.834, 0.26, 9.026], [9.301, 8.046, 0.217], [7.437, 3.819, 5.289], [8.786, 4.63, 0.327], [5.006, 4.065, 6.547], [3.788, 6.174, 0.376], [9.118, 6.959, 8.795], [3.54, 8.739, 4.593], [2.904, 0.64, 4.223], [1.248, 0.631, 2.425], [3.593, 2.401, 2.073], [9.459, 9.66, 5.523], [4.01, 9.309, 9.888]], "Si": [[1.635, 2.617, 6.832], [6.279, 6.359, 2.567], [9.142, 6.32, 7.292]], "Sr": [[7.137, 9.488, 1.421], [7.272, 2.704, 1.751], [4.076, 1.076, 10.538], [9.242, 7.511, 4.108]]}}, "run_times": ["melt and quench on the learned potential PET-MAD-S 1.6 (with VASP's single points, to correct its pressure), 6 runs (96 to 104 atoms): 7,044 to 15,306 s each on 4 vCPUs (AMD EPYC).", "r²SCAN+rVV10 relaxation in VASP, 6 runs (96 to 104 atoms): 285 to 1,349 s each on 16 vCPUs (AMD EPYC).", "r²SCAN response to a field in VASP, 4 runs (96 to 104 atoms): 1,632 to 2,970 s each on 16 vCPUs (AMD EPYC).", "r²SCAN+rVV10 force constants in VASP, 4 runs (96 to 104 atoms): 701 to 1,195 s each on 16 vCPUs (AMD EPYC).", "r²SCAN+rVV10 elastic constants in VASP, 6 runs (96 to 104 atoms): 929 to 2,679 s each on 16 vCPUs (AMD EPYC, Intel Xeon).", "HSE06 levels in VASP, 4 runs (96 to 104 atoms): 181 to 368 s each on 16 vCPUs (AMD EPYC).", "r²SCAN optical spectrum in VASP, 4 runs (96 to 104 atoms): 414 to 1,140 s each on 16 vCPUs (AMD EPYC, Intel Xeon)."]}